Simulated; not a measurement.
{"formula": "Na3Ir(NO2)6", "space_group": "R-3m", "property": "spin–orbit splittings at the band edges", "method": {"name": "r²SCAN with spin–orbit coupling", "program": "dft", "known_error": "In our tests on 11 semiconductors with no atom heavier than tellurium, r²SCAN's split-off energies were typically 5% under the measured ones (in Carrier and Wei, arXiv:cond-mat/0403409), while its gaps are usually too narrow, and its spin splittings have had only one test against measurement (Sakano et al., arXiv:1205.3005)."}, "notes": ["The bands, and so the gap, were made self-consistent with spin–orbit coupling, with no atom moved.", "The crystal has an inversion, which with time reversal keeps every level twofold, so no band's spins are split.", "Coordinates of k are in the reciprocal axes of the conventional cell.", "The remaining notes are on the crystal's structure and ground state.", "In our tests on compounds of Rh, Ir, Pd, Pt or Au with oxygen or a halogen, the gap in r²SCAN was typically 30 to 50% narrower than HSE06's, which may itself be too wide."], "structure": {"cell": {"a": 7.945, "c": 14.698}, "sites": [["Na", "3a", 0, 0, 0], ["Na", "6c", 0, 0, 0.2327], ["Ir", "3b", 0, 0, 0.5], ["N", "18h", 0.1256, 0.8744, 0.5771], ["O", "18h", 0.1243, 0.8757, 0.6608], ["O", "18h", 0.1283, 0.8717, 0.1292]], "relaxed_in": "r²SCAN", "starting_structure": "a calculated one from the Materials Project"}, "values": {"r²SCAN_gap_without_the_coupling_eV": 3.01, "r²SCAN_gap_with_the_coupling_eV": 2.95, "valence_top_at": "zone-boundary point k = (0, 0, 1.5)", "conduction_bottom_at": "zone-boundary point k = (0, 0, 1.5)", "valence_spin_splitting_meV": 0, "valence_spin_splitting_coefficient_α_eV_Å": 0, "conduction_spin_splitting_meV": 0, "conduction_spin_splitting_coefficient_α_eV_Å": 0}, "ground_state": {"method": "r²SCAN", "program": "dft", "energy_above_hull_meV_per_atom": 72, "magnetic_order": "none"}, "notes_on_the_results": {"notes": ["Without the coupling, neither edge is a threefold level that lies clear of the other bands, so no split-off energy is given."]}, "run_times": {"this_property": ["r²SCAN+SOC single point with band energies (22 atoms, 50 k-points, with a search for the band edges over many further k-points): 10 s on 16 vCPUs (AMD EPYC)."]}}